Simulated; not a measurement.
{"material": "I4/mcm CoSn₂(110) on Fm-3m LuS(100)", "family": "joints between two conductors", "design": {"substrate": "LuS", "film": "CoSn2", "fit": 1}, "method": "One abrupt interface between two stoichiometric slabs in vacuum, at 0 K, with the film strained to the substrate. Indices are on the axes of each space group's standard setting. Each crystal was relaxed beforehand in r²SCAN+rVV10 in VASP. The learned potential PET-MAD ranked its faces and endings, and with D3 chose the arrangement, and but for magnetic metals and some other magnets set the film's thinning and inner displacements and each slab's far face, which DFT holds as they are. r²SCAN+rVV10 in our DFT code (PAW, 480 eV, dipole correction) relaxed up to 6 Å on each side of the interface, and the same atoms of each slab alone, for up to three pairs of endings. The values are those of the pair with the highest work of separation less the cost of its two cuts, which is the potential's less what the bare slabs gain in DFT.", "check_against_measurements": {"summary": "The works were compared with published values for 30 pairs. The 6 pairs of solid elements, whose values rest on estimated surface energies, were 0.27 J/m² off (root mean square), but the 24 of a metal on a carbide, nitride or boride, mostly measured as liquid drops and then raised by 28% (the median by which the solid metals' calculated surface energies exceed their liquids' measured surface tensions), were 1.3 J/m² too high on average, and their differences hardly beat predicting none (1.15 against 1.26 J/m²). The work functions of 41 faces, nearly all of elements, were 0.31 eV off, and 0.11 eV too low on average. Works between other compounds, and the distance, are unchecked. About a fifth of the library was added after this comparison: most of its magnets, ordered alloys and semimetals, every crystal of over 24 atoms, and those with Pr, Nd or a noble gas.", "properties": {"work of separation": {"bar": "missed, with an error in a change of 1.18 J/m², against a bar of 0.45 and 1.44 for predicting no change", "least_change_taken_as_resolved": "1.45 J/m²"}, "contact potential": {"bar": "missed, with an error in a change of 0.41 eV, against a bar of 0.30 and 0.82 for predicting no change", "least_change_taken_as_resolved": "0.45 eV"}}}, "known_limit": "Where our DFT code holds a lanthanide's 4f shell in the core, it uses pslibrary's PAW files with an added f projector. That projector was set by agreement with VASP, so a repeat in VASP isn't wholly independent.", "warnings": ["The 4f electrons of Lu are held in the core, as for a trivalent atom, by pslibrary's PAW files with an added f projector that was set by agreement with VASP.", "Nothing tests how far the two crystals would react in time, or whether this interface could be grown. Other faces, endings or oxygen contents can give very different values."], "substrate": {"formula": "LuS", "space_group": "Fm-3m", "lattice_lengths_A": [5.339, 5.339, 5.339], "face": "(100)", "cells_in_the_ending": 1, "outer_planes_before_relaxing": "LuS, LuS at 2.7 Å", "on_the_relaxed_bare_face": "each element's outermost atom lies at a depth of 0.0 Å for S and 0.4 Å for Lu", "bare_work_function_eV": 2.4}, "film": {"formula": "CoSn2", "space_group": "I4/mcm", "lattice_lengths_A": [6.29, 6.29, 5.416], "face": "(110)", "cells_in_the_ending": 1, "outer_planes_before_relaxing": "Sn, Co₂ at 0.7 Å, Sn at 1.5 Å, Sn₂ at 3.0 Å", "on_the_relaxed_bare_face": "each element's outermost atom lies at a depth of 0.0 Å for Sn and 1.0 Å for Co", "note": "The lattice lengths are the unstrained crystal's, and the bare levels the strained film's.", "bare_work_function_eV": 4.49}, "fit": "3 cells of CoSn₂(110) on 5 of LuS(100), with [001] along [001], in 71.3 Å² and 104 atoms; the film is strained by +0.0% and −1.4% in the plane and +0.6% along its normal", "values": {"work_of_separation_J_per_m2": 1.47, "shortest_distance_across_A": 2.56, "contact_potential_eV": 2.09}, "standard_errors": {}, "definitions": {"work_of_separation_J_per_m2": "The energy to part the interface into two relaxed slabs, with the film still strained.", "shortest_distance_across_A": "The shortest distance between an atom of the substrate and one of the film.", "contact_potential_eV": "The film's work function less the substrate's, on the bare faces that join."}, "search": ["the learned potential PET-MAD, with D3's dispersion, relaxed 30 placings of 3 pairs of endings, and has a work of separation of 1.41 J/m² for this one", "LuS ends, before relaxing and in one cell of its face, in LuS, LuS at 2.7 Å", "CoSn₂ ends, before relaxing and in one cell of its face, in Sn, Co₂ at 0.7 Å, Sn at 1.5 Å, Sn₂ at 3.0 Å"], "other_endings": ["in the same DFT with CoSn₂ ending in Sn₂, Sn at 1.5 Å, Co₂ at 2.2 Å, Sn at 3.0 Å, which ranks 0.09 J/m² behind: contact potential +2.06 eV and work of separation 1.36 J/m², with a bare work function of 4.46 eV for CoSn₂ and Sn–Lu nearest across (its joined cell's furthest atom, of Lu, moved 0.82 Å)", "in the same DFT with CoSn₂ ending in Sn, Sn at 1.5 Å, Co₂ at 2.2 Å, Sn at 3.0 Å (the cut goes through a plane of Sn₂, and leaves it partly filled, with Sn), which ranks 0.18 J/m² behind: contact potential +2.20 eV and work of separation 1.27 J/m², with a bare work function of 4.60 eV for CoSn₂ and Sn–Lu nearest across (its joined cell's furthest atom, of Sn, moved 1.82 Å; less sure, for a rearranged joined cell and a rearranged bare slab)"], "bonding": "shortest distance across 2.56 Å (Co–Lu, the film's atom first); contacts within 1.17 times their covalent radii and 0.7 Å of both atoms' shortest: Co–Lu 2.8 per nm² at 2.56 Å, Sn–Lu 7.0 per nm² at 3.04–3.12 Å", "structure": {"cell_A": [[3.776, 3.776, 0.0], [-11.327, 7.551, 0.0], [0.0, 0.0, 40.32]], "symbols": "Lu S Lu S Lu S Lu S Lu S Lu S Lu S Lu S Lu S Lu S Lu S Lu S Lu S Lu S Lu S Lu S Lu S Lu S Lu S Lu S Lu S Lu S Lu S Lu S Lu S Sn Sn Sn Co Co Sn Sn Sn Sn Co Co Sn Sn Sn Sn Co Co Sn Sn Sn Sn Co Co Sn Sn Sn Sn Co Co Sn Sn Sn Sn Co Co Sn Sn Sn Sn Co Co Sn Sn Sn Sn Co Co Sn Sn Sn Sn Co Co Sn", "substrate_atoms": 50, "positions_from_the_learned_potential_A": [[-7.55, 7.55, 7.72], [-5.66, 9.44, 7.4], [-5.66, 9.44, 10.22], [-7.55, 7.55, 10.28], [-7.55, 7.55, 12.92], [-5.66, 9.44, 12.92], [-5.63, 9.47, 15.58], [-7.52, 7.59, 15.64], [-7.52, 7.63, 18.36], [-5.55, 9.48, 18.25], [-3.77, 3.77, 7.72], [-1.89, 5.66, 7.4], [-1.89, 5.66, 10.22], [-3.78, 3.78, 10.28], [-3.78, 3.78, 12.92], [-1.89, 5.66, 12.92], [-1.94, 5.62, 15.55], [-3.83, 3.73, 15.62], [-3.87, 3.69, 18.33], [-2.02, 5.54, 18.18], [-3.77, 7.55, 7.72], [-5.66, 5.66, 7.4], [-5.66, 5.66, 10.22], [-3.78, 7.55, 10.28], [-3.78, 7.55, 12.92], [-5.66, 5.66, 12.92], [-5.68, 5.66, 15.58], [-3.79, 7.54, 15.64], [-3.75, 7.48, 19.16], [-5.69, 5.63, 18.25], [-7.55, 11.32, 7.72], [-9.44, 9.44, 7.4], [-9.44, 9.44, 10.22], [-0.0, 0.0, 10.28], [0.0, 0.0, 12.92], [1.89, 1.89, 12.92], [1.91, 1.92, 15.58], [0.02, 0.04, 15.65], [-11.26, 7.58, 18.38], [1.92, 2.0, 18.25], [0.0, 3.77, 7.72], [-1.89, 1.89, 7.4], [-1.89, 1.89, 10.22], [-0.0, 3.78, 10.28], [0.0, 3.78, 12.92], [-1.89, 1.89, 12.92], [-1.9, 1.87, 15.59], [-0.02, 3.77, 15.64], [-0.08, 3.81, 19.14], [-1.94, 1.86, 18.26], [-10.1, 7.9, 32.92], [-0.94, 2.51, 32.92], [-8.03, 5.83, 31.49], [-8.66, 8.35, 30.59], [-6.78, 10.24, 30.59], [0.15, 1.43, 29.96], [-7.0, 4.8, 28.44], [-9.07, 6.87, 28.44], [0.15, 1.42, 26.97], [-6.77, 10.23, 26.22], [-8.66, 8.35, 26.21], [-8.03, 5.83, 25.4], [-10.14, 7.95, 24.03], [-0.9, 2.47, 24.01], [-8.04, 5.82, 22.28], [-8.64, 8.33, 21.95], [-6.79, 10.26, 21.95], [0.18, 1.37, 21.05], [-5.06, 6.64, 32.92], [-7.23, 8.8, 32.92], [-3.0, 4.57, 31.49], [-3.63, 7.09, 30.59], [-5.52, 5.2, 30.59], [-6.15, 7.72, 29.96], [-1.97, 3.54, 28.44], [-4.04, 5.61, 28.44], [-6.15, 7.72, 26.97], [-5.52, 5.2, 26.22], [-3.63, 7.09, 26.21], [-3.0, 4.57, 25.41], [-5.11, 6.68, 24.01], [-7.18, 8.77, 24.03], [-2.99, 4.58, 22.27], [-3.64, 7.09, 21.8], [-5.51, 5.19, 21.94], [-6.2, 7.75, 21.05], [-0.03, 5.38, 32.92], [-2.19, 7.54, 32.92], [2.03, 3.31, 31.49], [-2.37, 2.06, 30.59], [-0.48, 3.95, 30.59], [-1.11, 6.46, 29.96], [-8.26, 9.83, 28.44], [1.0, 4.35, 28.44], [-1.11, 6.46, 26.97], [-0.48, 3.94, 26.22], [-2.37, 2.06, 26.21], [2.03, 3.32, 25.4], [-0.08, 5.41, 24.01], [-2.16, 7.5, 24.01], [2.03, 3.31, 22.28], [-2.39, 2.07, 21.94], [-0.48, 3.93, 21.8], [-1.1, 6.47, 21.01]], "relaxed_positions_A": [[-7.55, 7.55, 7.72], [-5.66, 9.44, 7.4], [-5.66, 9.44, 10.22], [-7.55, 7.55, 10.28], [-7.55, 7.55, 12.92], [-5.66, 9.44, 12.92], [-5.62, 9.48, 15.61], [-7.51, 7.6, 15.62], [-7.46, 7.65, 18.3], [-5.53, 9.51, 18.25], [-3.77, 3.77, 7.72], [-1.89, 5.66, 7.4], [-1.89, 5.66, 10.22], [-3.78, 3.78, 10.28], [-3.78, 3.78, 12.92], [-1.89, 5.66, 12.92], [-1.93, 5.63, 15.57], [-3.82, 3.74, 15.58], [-3.88, 3.68, 18.23], [-2.02, 5.54, 18.19], [-3.77, 7.55, 7.72], [-5.66, 5.66, 7.4], [-5.66, 5.66, 10.22], [-3.78, 7.55, 10.28], [-3.78, 7.55, 12.92], [-5.66, 5.66, 12.92], [-5.67, 5.66, 15.61], [-3.78, 7.55, 15.62], [-3.73, 7.47, 19.33], [-5.68, 5.62, 18.26], [-7.55, 11.32, 7.72], [-9.44, 9.44, 7.4], [-9.44, 9.44, 10.22], [-0.0, 0.0, 10.28], [0.0, 0.0, 12.92], [1.89, 1.89, 12.92], [1.92, 1.93, 15.61], [0.04, 0.04, 15.62], [-11.24, 7.65, 18.31], [1.95, 2.03, 18.25], [0.0, 3.77, 7.72], [-1.89, 1.89, 7.4], [-1.89, 1.89, 10.22], [-0.0, 3.78, 10.28], [0.0, 3.78, 12.92], [-1.89, 1.89, 12.92], [-1.89, 1.89, 15.61], [-0.01, 3.78, 15.62], [-0.09, 3.83, 19.32], [-1.94, 1.88, 18.26], [-10.11, 7.88, 33.02], [-0.95, 2.49, 33.02], [-8.05, 5.81, 31.59], [-8.67, 8.33, 30.69], [-6.79, 10.22, 30.69], [0.13, 1.41, 30.06], [-7.02, 4.78, 28.54], [-9.09, 6.85, 28.54], [0.13, 1.41, 27.07], [-6.79, 10.22, 26.32], [-8.68, 8.33, 26.31], [-8.04, 5.81, 25.49], [-10.16, 7.91, 24.12], [-0.91, 2.46, 24.1], [-8.08, 5.78, 22.36], [-8.68, 8.29, 22.03], [-6.82, 10.22, 22.03], [0.13, 1.3, 21.1], [-5.08, 6.62, 33.02], [-7.24, 8.78, 33.02], [-3.02, 4.55, 31.59], [-3.64, 7.07, 30.69], [-5.53, 5.18, 30.69], [-6.16, 7.7, 30.06], [-1.98, 3.52, 28.54], [-4.05, 5.59, 28.54], [-6.16, 7.7, 27.07], [-5.53, 5.18, 26.32], [-3.64, 7.07, 26.31], [-3.02, 4.55, 25.48], [-5.11, 6.65, 24.1], [-7.21, 8.74, 24.12], [-2.97, 4.6, 22.31], [-3.64, 7.08, 21.86], [-5.52, 5.18, 22.01], [-6.26, 7.69, 21.1], [-0.04, 5.36, 33.02], [-2.21, 7.53, 33.02], [2.02, 3.29, 31.59], [-2.38, 2.04, 30.69], [-0.5, 3.93, 30.69], [-1.13, 6.44, 30.06], [-8.27, 9.81, 28.54], [0.98, 4.33, 28.54], [-1.13, 6.44, 27.07], [-0.5, 3.92, 26.32], [-2.38, 2.04, 26.31], [2.02, 3.3, 25.49], [-0.08, 5.4, 24.09], [-2.17, 7.48, 24.09], [1.99, 3.26, 22.36], [-2.39, 2.05, 22.01], [-0.48, 3.92, 21.85], [-1.05, 6.51, 21.04]], "largest_force_eV_per_A": 0.025}, "run_times": ["structure search with the learned potential PET-MAD and D3 (104 atoms): 112 s on 16 vCPUs (AMD EPYC).", "r²SCAN+rVV10 relaxation of a slab in our DFT code, 4 runs (50 to 104 atoms): 240 to 2,317 s each on 16 vCPUs (Intel Xeon).", "r²SCAN+rVV10 single point of a slab in our DFT code, 4 runs (50 to 104 atoms): 95 to 2,102 s each on 16 vCPUs (AMD EPYC, Intel Xeon).", "r²SCAN+rVV10 relaxation of a slab in our DFT code, 3 runs (54 atoms): 64 to 138 s each on 16 vCPUs (Intel Xeon).", "r²SCAN+rVV10 single point of a slab in our DFT code, 3 runs (54 atoms): 81 to 134 s each on 16 vCPUs (AMD EPYC, Intel Xeon)."]}